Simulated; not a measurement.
{"formula": "NaLi2CeBi2", "space_group": "P-3m1", "property": "magnetic ordering temperature, exchange couplings and magnons", "method": {"name": "r²SCAN+rVV10 fit to collinear orders' energies, with a classical Monte Carlo", "program": "The DFT code and UppASD 6.0.2", "known_error": "Our tests had too few crystals with such spins to give its error."}, "notes": ["These values belong to the calculated collinear order, which may well not be the real one, and another order would have others.", "The couplings are from the energies of collinear orders, with the relaxed crystal held. 14 runs were made, in cells of up to 24 atoms. The k-meshes have 30 to 72 points.", "The Curie–Weiss temperature is much rougher than an ordering temperature, and can have the wrong sign where couplings compete.", "With the same couplings, quantum spins S would have mean-field and Curie–Weiss temperatures (S + 1)/S times as large as these classical ones.", "The remaining notes are on the crystal's structure and ground state.", "r²SCAN leaves the 4f electron of trivalent Ce at the Fermi level, which can make an insulator a metal. A partly filled 4f shell has several states in r²SCAN, and a calculation can end in one that is up to 0.1 eV per atom above the lowest.", "The ground state's two gaps alone don't show whether spin–orbit coupling has inverted the bands.", "In our tests on intermetallic compounds and pnictides of trivalent Ce, HSE06 narrowed the gap in over a third, and widened it in most others. So the gap in r²SCAN+rVV10 can be too wide as well as too narrow.", "With spin–orbit coupling a gap in r²SCAN+rVV10 is usually too narrow, unless the bands are inverted, so it needn't be nearer the real one than the gap without.", "r²SCAN+rVV10 can choose the wrong magnetic order, or give one to a crystal that really has none."], "caution": "Some of these results are doubtful; see the notes after them.", "values": {"neel_temperature_K": null}, "structure": {"cell": {"a": 4.781, "c": 7.652}, "sites": [["Na", "1a", 0, 0, 0], ["Li", "2d", "1/3", "2/3", 0.1565], ["Ce", "1b", 0, 0, 0.5], ["Bi", "2d", "1/3", "2/3", 0.7463]], "relaxed_in": "r²SCAN+rVV10", "starting_structure": "a calculated one, made by putting other elements into a structure from the Materials Project or the Crystallography Open Database and relaxing it with the learned potential PET-OMat"}, "ground_state": {"method": "r²SCAN+rVV10", "program": "dft", "energy_above_hull_meV_per_atom": 0, "magnetic_order": "antiferromagnetic"}, "notes_on_the_results": {"notes": ["Because of the f moments of Ce, none of the figures below is given as a value.", "They are fitted to E = −Σ J e·e over pairs of unit vectors, so a positive J favours parallel spins. There are 4 couplings, out to 9.0 Å, which take in those of longer bonds. Of the couplings, 2 are too small to tell from none, and taken as none. The fit misses the energies by 0.24 meV per spin, where those energies span 4.4 meV per spin. So large a misfit could hide weak couplings that matter, so the results are rough. The spins are Ce 1.0 μB, by the orders' net moments. Spin–orbit coupling is left out, and the functional describes the f moments of Ce badly, so what follows may be far from the truth.", "The chief couplings in meV, each with the first atom's number of such neighbours and how their spins lie: Ce–Ce −0.77 (6 at 4.78 Å, 67% opposed), −0.14 (12 at 9.02 Å, 67% opposed).", "All of one atom's couplings add up to: Ce +2.10 meV. In such a sum each counts as positive where it favours this order. In the model, parallel spins lie 4.2 meV per spin above this order, with the structure held.", "Cooled in UppASD, the model ends in a spiral or canted state, 0.53 meV per spin below this order. That gain is 33.3% of the cooled state's energy. In that state the Ce–Ce pairs at 4.78 Å that are parallel in this order have a mean cosine of −0.50, and the Ce–Ce pairs at 4.78 Å that are opposed in this order have a mean cosine of −0.50.", "In a classical Monte Carlo (UppASD) the cooled state orders at 7.3 K, against 12 K in mean field. That state isn't the collinear order that was calculated. The Curie–Weiss temperature is −24 K for these classical spins."]}, "run_times": {"this_property": ["r²SCAN+rVV10 single point, 12 runs (spin-polarised): from 32 s (12 atoms, 60 k-points) to 2.7 min (24 atoms, 30 k-points) on 16 vCPUs, summing to 14 min.", "r²SCAN+rVV10 single point, 2 runs (12 atoms, 72 k-points, spin-polarised): 65 s to 1.9 min each on 4 vCPUs (Intel Xeon).", "UppASD, classical Heisenberg Monte Carlo temperature scan with the model's ground state (2 spins and 18 couplings per cell, supercells of some thousands of spins): 35 s on 16 vCPUs (AMD EPYC).", "Together these used 4.2 vCPU-hours."]}}